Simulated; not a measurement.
{"formula": "AuSbO3", "space_group": "C2/m", "property": "point defect", "of": {"defect": "Sb vacancy"}, "method": {"name": "r²SCAN supercell at one k-point, searched from several starting structures in PBEsol, corrected for its size, and set against HSE06's band edges", "program": "VASP 6.6.1, with our DFT code for the band edges and the permittivity, and pydefect 0.10.1 for the correction", "known_error": "This sort of defect wasn't checked systematically, but donors' levels deeper than 0.1 eV were 0.4 eV from measured ones on average, and anion vacancies' 0.6 eV; formation energies were 0.5 eV off for Schottky and Frenkel pairs, nearly all in halides, and a like calculation of neutral oxygen vacancies was 0.8 eV off; those tests had no host whose gap r²SCAN closes."}, "notes": ["Charges from +1 to −3 were calculated, in a supercell of 60 atoms whose images lie 9.5 Å apart. There, at one mean-value k-point, away from Γ, VASP relaxed 35 defect structures with PBEsol, and then, with r²SCAN, the best at each charge that the defect held. A relaxation stops, often at its first step in the second functional, once it is predicted to gain under 4 meV more in the first or 8 meV in the second, and that gain is counted. One that runs out of steps may have up to 50 meV left. The size correction (after Kumagai and Oba) uses a static permittivity of 5.7 to 7.8 by axis, from our DFT code's perturbation theory with r²SCAN. That functional gives this crystal next to no gap, so the permittivity is a rough one, from a coarse k-mesh that avoids the points of high symmetry, and with the response to a field in HSE06."], "caution": "Some of these results are doubtful; see the notes after them.", "structure": {"cell": {"a": 5.394, "b": 9.218, "c": 6.471, "beta": 105.76}, "sites": [["Au", "4g", 0, 0.1813, 0], ["Sb", "4h", 0, 0.34, 0.5], ["O", "4i", 0.4458, 0, 0.6832], ["O", "8j", 0.1294, 0.1893, 0.329]], "relaxed_in": "r²SCAN", "starting_structure": "a calculated one from the Open Quantum Materials Database"}, "values": {"host_band_gap_eV": 0.52, "stable_charges": [0, -1, -2], "further_charges_may_be_stable": true, "transition_levels": [{"charges": "0/-1", "above_valence_band_eV": null, "below_conduction_band_eV": null}, {"charges": "-1/-2", "above_valence_band_eV": 0.4, "below_conduction_band_eV": 0.12}], "formation_energy_with_fermi_level_at_valence_band_top_eV": {"0": null, "-1": 5.32, "-2": 5.72, "-3": 6.93}, "formation_energy_with_fermi_level_in_mid_gap_eV": 5.06, "growth_for_these_energies": {"chemical_potentials_from_elements_at_0_K_eV": {"Sb": -4.35}, "in_equilibrium_with": ["the phases into which the crystal would decompose, in its place", "elemental Au", "solid Au₂O₃ from the Materials Project", "solid Sb₂O₅"]}, "unpaired_electrons": {"-1": 0, "-2": 1}}, "ground_state": {"method": "r²SCAN", "program": "our DFT code", "energy_above_hull_meV_per_atom": 40, "magnetic_order": "none"}, "notes_on_the_results": {"notes": ["The perfect crystal gains by a distortion that a defect or a carrier set off in another calculation, so it is probably unstable at 0 K, and these numbers are for the undistorted form.", "Aligned by the mean electrostatic potential, HSE06's valence-band top lies 0.40 eV below r²SCAN's, and its conduction-band bottom 0.11 eV above r²SCAN's, whose gap is 0.01 eV with the supercell's settings. Since its bands meet or nearly do, r²SCAN's edges needn't be the same states as HSE06's, so whatever rests on them is rough. Spin–orbit coupling is left out, and may narrow that gap by up to a few tenths of an eV. Unless it is said below, a deep level stays put while those edges move, so its depth changes by that edge's shift.", "The level (0/−1) isn't settled: at a charge of 0, not every starting structure settled in the search for a distortion that traps its hole. It isn't known whether the defect can turn positive. At a charge of −1 the hole has a wide orbital made of the band's own states, so that hole's energy is counted from the valence-band top, and moves with it from r²SCAN to HSE06.", "At a charge of −2, with one unpaired electron and 69% of the atoms' spin on six Au, its 6 nearest O (at first 1.96 to 2.02 Å away) move by up to 0.2 Å outwards and 0.5 Å inwards. At a charge of −1, one O atom nearby moves 1.1 Å, and then has 1 O at 1.48 Å, while one other O atom moves 0.6 Å.", "At a charge of −3 it or the atoms near it can rearrange, but the best such structure that was found misses being stable by 0.69 eV where it comes nearest: its 6 nearest O (at first 1.96 to 2.02 Å away) move by 0.1 to 0.4 Å outwards.", "By these energies the crystal can't form from O₂ at 1000 K and 1 bar (−1.10 eV for O), so, of the growths that its competing phases allow, the one that needs the least of that gas is taken, whether or not it is the best. These energies put the crystal 40 meV per atom above its competing phases of other formulas, so it is taken as level with them, which narrows the chemical potentials' range or fixes them.", "At a charge of −1 or above, the vacancy's holes can bond the anions around it in many ways. So further starting structures brought those anions together, or moved one towards the empty site. The most promising new structures, if any, were also relaxed in r²SCAN, and count where it finds them clearly lower. A still lower one isn't ruled out. That near the conduction-band bottom, and at so high a charge, (−1/−2) may not lie in the gap at all, given the error of the correction for the cell's size.", "These further numbers aren't settled. With a calculated band mass of 20 free-electron masses, a hydrogen-like model would bind the hole at a charge of 0 by roughly 6.2 eV, though it doesn't hold for so tight an orbit.", "With the Fermi level at the valence-band top, Au on Sb's site and a distant vacancy of Au together cost 3.6 eV less, so there this vacancy may turn into such a pair. The closed shell at a charge of −3 didn't come out stable, but may be, since in r²SCAN the size correction and the valence-band top's move to HSE06's come to over two thirds of its level's height.", "These numbers aren't settled, and are only for information. With the Fermi level at the valence-band top, the formation energy came out at 5.07 eV or less at a charge of 0. A bound isn't a run's energy, but that of the next charge with a weakly bound carrier added.", "With the Fermi level at the valence-band top, the formation energy is 6.42 eV at a charge of +1. By these runs that charge is never stable, and in a larger cell the defect may not keep it.", "The size correction reaches 3.8 eV, so the energy at a charge of −2 and −3 is less sure. With so narrow a gap in r²SCAN the bands are far from parabolic, so the band mass is rough, and so is a shallow level's depth. Only the nearest neighbours are listed, so longer bonds may be left out.", "The remaining notes are on the crystal's structure and ground state.", "The ground state's bands, in r²SCAN, touch or overlap only slightly, and that functional can close a real gap."]}, "run_times": {"this_property": ["Our DFT code, r²SCAN single point, 2 runs (10 atoms): 5 s (63 k-points) and 9 s (245 k-points) on 4 vCPUs.", "Our DFT code, r²SCAN single point with band energies, 5 runs (10 atoms): from 8 s (180 k-points, bands at 27 k-points) to 2.7 min (180 k-points, bands at 1,373 k-points) on 4 vCPUs, summing to 3.4 min.", "Our DFT code, HSE06 single point with band energies, 2 runs (10 atoms, 100 k-points): 52 s (bands at 4 k-points) and 2.2 min (bands at 5 k-points) on 16 vCPUs.", "Our DFT code, r²SCAN DFPT permittivity and Born charges with their ground state (10 atoms, 48 k-points): 2.4 min on 4 vCPUs (AMD EPYC 9R45).", "Our DFT code, HSE06 DFPT permittivity and Born charges with their ground state (10 atoms, 48 k-points): 12 min on 16 vCPUs (AMD EPYC).", "Our DFT code, r²SCAN DFPT Γ-point phonons with their ground state (10 atoms, 48 k-points): 20 s on 16 vCPUs (AMD EPYC).", "pydefect, finite-size charge corrections, 38 runs: 2 to 3 s each on 4 vCPUs, summing to 81 s.", "Its runs, timed or not, include those on the perfect crystal, and any on an element, but not those behind its hull of competing phases."]}}